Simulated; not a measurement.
{"formula": "CuAlP2Se6", "space_group": "R3", "property": "lattice thermal conductivity", "of": {"temperature_K": 600}, "method": {"name": "the phonons' Boltzmann equation with three-phonon, four-phonon and isotope scattering, and wave-like tunnelling between branches, on forces from r²SCAN+rVV10", "program": "The DFT code, phono3py 4.13 and FourPhonon 1.3, with our own scripts for the force constants", "known_error": "In our test of r²SCAN+rVV10 near 300 K on 14 crystals of layers or chains, and none of molecules, it was typically a factor of 1.4 from the measured value, and mostly too high."}, "notes": ["The crystal is taken as perfectly ordered, and any mixing of its elements on one kind of site, as in a solid solution, would usually lower the conductivity, and greatly if their masses differ widely.", "The conductivity is a mean over directions, for the perfect lattice as it is at 0 K, whether or not that survives to this temperature.", "The force constants were fitted to the forces in 142 randomly displaced supercells, with Born charges found by perturbation theory with r²SCAN.", "Across weak bonds the value is the least sure: in three layered crystals, other random supercells moved it by 11 to 24%, and the ratio of the best direction to the worst by up to 37%.", "The strongest bonds set the cubic forces' share, which says little of a loosely held atom.", "The carriers' medians are weighted by the heat that each mode carries, and that of the free path needn't be the product of the other two. These medians follow whichever modes still carry the heat, so more scattering can raise them.", "The carriers' speed along a direction is only its part that way, and the figures that name no direction are of the mean.", "Branches are counted from the lowest at each wavevector.", "The phonons' mesh has 1,089 wavevectors, and a listed mode's share of the heat is that of all its equivalent wavevectors together. The modes nearest Γ also stand for the longer waves that the mesh misses, so their shares, and those of the lowest frequencies, depend on the mesh. The four-phonon rates are sampled at random, so the lifetime and share of a mode that is scattered mostly that way can be far off.", "Tunnelling between branches is in the conductivity, and is left out of the shares of the heat and of the medians.", "An element's sites are numbered in the order in which the structure lists them.", "Wavevectors q are in the reciprocal axes of the conventional cell.", "The remaining notes are on the crystal's structure and ground state.", "r²SCAN+rVV10 puts Cu's and Ag's filled d levels too high, so such a compound's gap is typically 0.6 to 1.1 eV too narrow, and can close."], "caution": "Some of these results are doubtful; see the notes after them.", "values": {"conductivity_W_per_m_K": 0.95, "conductivity_by_axis_W_per_m_K": {"a": 1.2, "b": 1.2, "c": 0.36}, "isotopically_pure_conductivity_W_per_m_K": 0.96, "conductivity_in_100_nm_grains_W_per_m_K": 0.8, "conductivity_by_axis_within_one_100_nm_grain_W_per_m_K": {"a": 1.1, "b": 1.1, "c": 0.29}, "frequency_below_which_heat_is_carried_in_100_nm_grains_cm-1": {"50%": 35, "90%": 86}, "percent_of_heat_by_the_lowest_three_branches_in_100_nm_grains": 69, "lattice_thermal_diffusivity_mm2_per_s": 0.54, "isochoric_heat_capacity_MJ_per_m3_K": 1.75, "heat_carriers": {"median_free_path_nm": 16, "median_speed_km_per_s": 1.9, "median_lifetime_ps": 5.5, "percent_of_heat_capacity_that_carries_half_the_heat": 0.69}, "heat_carriers_along_the_best_direction": {"median_speed_km_per_s": 1.6, "median_lifetime_ps": 5.2, "percent_of_heat_capacity_that_carries_half_the_heat": 0.54}, "heat_carriers_along_the_worst_direction": {"median_speed_km_per_s": 1.5, "median_lifetime_ps": 11, "percent_of_heat_capacity_that_carries_half_the_heat": 0.11}, "frequency_below_which_heat_is_carried_cm-1": {"50%": 32, "90%": 80}, "percent_of_heat_by_frequency_cm-1": {"0 to 20": 24, "20 to 40": 37, "40 to 60": 15, "60 to 80": 14, "80 to 100": 5, "100 to 120": 1, "over 120": 5}, "percent_of_heat_by_branch": {"1": 24, "2": 34, "3": 16, "4": 6, "5": 5, "6": 4, "7 to 30": 10}, "modes_that_carry_the_most_heat": [{"branch": 2, "at": "q = (1/11, 0, 0)", "equivalent_wavevectors": 6, "frequency_cm-1": 16, "speed_km_per_s": 2.9, "lifetime_ps": 31, "percent_of_heat": 5.7}, {"branch": 2, "at": "q = (1/11, 0, 1/3)", "equivalent_wavevectors": 6, "frequency_cm-1": 18, "speed_km_per_s": 2.7, "lifetime_ps": 25, "percent_of_heat": 3.6}, {"branch": 2, "at": "q = (0, 1/11, 1/3)", "equivalent_wavevectors": 6, "frequency_cm-1": 18, "speed_km_per_s": 2.7, "lifetime_ps": 24, "percent_of_heat": 3.4}, {"branch": 1, "at": "q = (1/11, 0, 0)", "equivalent_wavevectors": 6, "frequency_cm-1": 8, "speed_km_per_s": 1.5, "lifetime_ps": 51, "percent_of_heat": 2.6}, {"branch": 3, "at": "q = (1/11, 0, 0)", "equivalent_wavevectors": 6, "frequency_cm-1": 27, "speed_km_per_s": 4.6, "lifetime_ps": 4.9, "percent_of_heat": 2.3}, {"branch": 3, "at": "q = (0, 1/11, 1/3)", "equivalent_wavevectors": 6, "frequency_cm-1": 28, "speed_km_per_s": 4.3, "lifetime_ps": 5.5, "percent_of_heat": 2.1}, {"branch": 3, "at": "q = (1/11, 0, 1/3)", "equivalent_wavevectors": 6, "frequency_cm-1": 28, "speed_km_per_s": 4.3, "lifetime_ps": 5.3, "percent_of_heat": 1.9}, {"branch": 1, "at": "q = (1/11, 0, 1/3)", "equivalent_wavevectors": 6, "frequency_cm-1": 16, "speed_km_per_s": 2.1, "lifetime_ps": 18, "percent_of_heat": 1.6}], "heat_capacity_weighted_anharmonic_linewidth_percent_of_frequency": 6.8, "that_linewidth_without_four_phonon_scattering_percent": 3.1, "cubic_forces_at_classical_thermal_displacements_percent_of_harmonic": 24, "four_phonon_percent_of_heat_carrying_phonons_scattering": 24, "tunnelling_percent_of_conductivity": 17}, "structure": {"cell": {"a": 6.299, "c": 20.07}, "sites": [["Cu", "3a", 0, 0, 0], ["Al", "3a", 0, 0, 0.4033], ["P", "3a", 0, 0, 0.6747], ["P", "3a", 0, 0, 0.7848], ["Se", "9b", 0.0105, 0.3477, 0.1454], ["Se", "9b", 0.0252, 0.6497, 0.9774]], "relaxed_in": "r²SCAN+rVV10", "starting_structure": "a calculated one from the Materials Project"}, "ground_state": {"method": "r²SCAN+rVV10", "program": "dft", "energy_above_hull_meV_per_atom": 0, "magnetic_order": "none"}, "notes_on_the_results": {"notes": ["The conductivity would be 49% higher without four-phonon scattering, and 1% lower in the relaxation-time approximation.", "Our own correction for the longest sound waves, which phono3py's mesh samples poorly, gives 9% of the conductivity.", "The grains' walls are taken to scatter every phonon. The conductivity in grains includes 0.16 W/(m K) of tunnelling, which was calculated again with the walls' scattering added to the modes' widths. The values by axis within one grain include tunnelling.", "Tunnelling isn't calculated again for the mean values without four-phonon scattering and with one isotope of each element, but is held at 0.16 W/(m K).", "By the fitted force constants, the lowest optical mode at Γ is 46 cm⁻¹, moving the atoms mostly along c, with 84% of its kinetic energy on Cu and 14% on Se; and the lowest mode of the waves that double the cell, at q = (0, 0, 3/2), is 23 cm⁻¹, moving the atoms mostly perpendicular to c, with 75% of its kinetic energy on Se (37% on Se2 and 37% on Se1), 11% on Cu and 10% on P. Under 40 cm⁻¹ the fit can be off by tens of cm⁻¹, and can hide a weak instability. A mode can be low because its atoms are heavy, so these shares needn't show which atom is held most loosely.", "At 600 K its phonons are strongly damped. Heat then also shifts their frequencies, which is left out, and can change the value by a third or more.", "A separate calculation of its harmonic spectrum, by frozen waves, found no imaginary mode at its own wavevectors.", "The remaining notes are on the crystal's structure and ground state.", "The crystal's relaxation moved far from the starting structure."]}, "run_times": {"this_property": ["Drawing of randomly displaced supercells: 2 s on 4 vCPUs (AMD EPYC).", "r²SCAN+rVV10 single point, 146 runs: from 6 s (30 atoms, 9 k-points) to 42 s (50 atoms, 18 k-points) on 16 vCPUs (AMD EPYC), summing to 38 min.", "r²SCAN DFPT permittivity and Born charges with their ground state (10 atoms, 81 k-points, further k-points of its own for the field's response): 3.8 min on 4 vCPUs (Intel Xeon Platinum 8488C).", "phono3py and FourPhonon, phonon Boltzmann transport with three-phonon scattering and randomly sampled four-phonon processes, after a fit of force constants to given forces (10 atoms, 1,089 three-phonon q-points): 5.3 min on 16 vCPUs (Intel Xeon).", "Together these used 12 vCPU-hours."]}}